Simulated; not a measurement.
{"formula": "CsRh(SeO4)2", "space_group": "P-3", "property": "band gap", "method": {"name": "HSE06, without phonons or spin–orbit coupling, but for the values that name the coupling", "program": "dft", "known_error": "In our tests on 13 compounds of Ru, Rh or Os without moments, to which it gave under 2.3 eV, HSE06's gap was always wider than the measured one, by 0.35 eV on average."}, "notes": ["If this gap lies between the filled and the empty d levels of Rh, excitations within that shell can absorb light far below it.", "HSE06's band edges were sought on its k-mesh, at points where the ground state's bands lie at or near their edges, and where its own levels pointed to a narrower gap. So a place that symmetry doesn't fix is usually taken from those bands, and is only rough.", "Coordinates of k are in the reciprocal axes of the conventional cell."], "structure": {"cell": {"a": 4.953, "c": 9.198}, "sites": [["Cs", "1a", 0, 0, 0], ["Rh", "1b", 0, 0, 0.5], ["Se", "2d", "1/3", "2/3", 0.3132], ["O", "2d", "1/3", "2/3", 0.1369], ["O", "6g", 0.0206, 0.3353, 0.3674]], "relaxed_in": "r²SCAN", "starting_structure": "a calculated one, made by putting other elements into a structure from the Materials Project or the Crystallography Open Database and relaxing it with the learned potential PET-OMat"}, "values": {"band_gap_eV": 3.84, "gap_type": "indirect, but nearly direct", "valence_top_at": "L", "conduction_bottom_at": "near k = (0.2, 0.14, 0.49)", "least_direct_gap_eV": 3.87, "least_direct_gap_at": "near k = (0.26, 0.13, 0.45)", "band_gap_with_spin_orbit_eV": 3.84}, "ground_state": {"method": "r²SCAN", "program": "dft", "energy_above_hull_meV_per_atom": 0, "band_gap_eV": 2.21, "magnetic_order": "none"}, "notes_on_the_results": {"notes": ["Spin–orbit coupling doesn't change the gap in r²SCAN on this structure, and so is taken not to change HSE06's."]}, "run_times": {"this_property": ["HSE06 single point with band energies (12 atoms, 75 k-points, bands at 5 k-points): 38 s on 16 vCPUs (Intel Xeon).", "r²SCAN+SOC single point with band energies (12 atoms, 75 k-points, with a search for the band edges over many further k-points): 16 s on 16 vCPUs (Intel Xeon).", "Together these used 14 vCPU-minutes.", "Of these, the runs added for a study of the band edges with spin–orbit coupling (methods run: r²SCAN+SOC) used 4.3 vCPU-minutes.", "A calculation may also rest on runs that weren't added for it."]}}